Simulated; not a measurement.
{"formula": "KInBr4", "space_group": "Pnna", "property": "refractive index and optical absorption", "method": {"name": "r²SCAN+rVV10 by independent particles, moved to HSE06's gap, without excitons, local fields, phonons or spin–orbit coupling", "program": "dft", "known_error": "In our tests on 54 crystals with direct gaps over 1.2 eV, it missed the refractive index measured below the gap by 3% on average, while Abbe numbers were about a quarter too high, and absorption near the edge was often only half the measured."}, "notes": ["The onsets rest on HSE06's gap, which is too narrow in such halides, and leave out excitons, which lower a real edge and so take back part of that error. In our tests on five, that gap lay from 1.5 eV under the measured edge of absorption to 0.3 above it.", "The remaining notes are on the crystal's structure and ground state.", "The gap of a halide in r²SCAN+rVV10 is typically 25 to 35% too narrow, by our tests."], "caution": "Some of these results are doubtful; see the notes after them.", "structure": {"cell": {"a": 7.864, "b": 10.199, "c": 10.325}, "sites": [["K", "4d", 0.177, 0.25, 0.25], ["In", "4c", 0.25, 0, 0.6793], ["Br", "8e", 0.0049, 0.546, 0.3208], ["Br", "8e", 0.1521, 0.6923, 0.9549]], "relaxed_in": "r²SCAN+rVV10", "starting_structure": "a measured one from the Crystallography Open Database"}, "values": {"refractive_index_at_long_wavelengths": 1.79, "electronic_permittivity": 3.22, "refractive_index_at_589_nm": 1.84, "refractive_index_at_589_nm_by_polarisation": {"along a": 1.84, "along b": 1.84, "along c": 1.83}, "birefringence_at_long_wavelengths": 0.01, "birefringence_at_589_nm": 0.009, "abbe_number": 25, "onset_of_direct_absorption_at_1_per_μm_eV": 4.14, "onset_above_band_gap_eV": 0.05, "onset_of_direct_absorption_at_10_per_μm_eV": 4.69, "direct_absorption_at_589_nm_per_μm": 0, "efficiency_of_an_ideal_solar_cell_0.5_μm_thick_by_direct_absorption_percent": 0.0}, "ground_state": {"method": "r²SCAN+rVV10", "program": "dft", "energy_above_hull_meV_per_atom": 0, "magnetic_order": "none"}, "notes_on_the_results": {"notes": ["Every transition is moved up by 0.72 eV, which makes the least direct gap 4.10 eV, as in HSE06. That is also its band gap.", "The transition across r²SCAN+rVV10's least direct gap, at Γ, is allowed: its Kane energy 2|p|²/m is 2.23 eV, as a mean over polarisations (0.00 along a, 2.0 along b and 4.7 along c). That is summed over the 2 transitions within about 0.03 eV of the lowest. Another strong transition lies only 0.11 eV higher, and isn't counted.", "Some polarisation reaches 1 per μm at 4.12 eV, and at 4.24 eV all of them do, a spread of 0.12 eV. By axis, it is first reached at 4.24 eV along a, 4.14 eV along b and 4.12 eV along c.", "Up to 11 eV, the mean ε₂, smoothed, has peaks of 2.4 at 5.3 eV, 4.3 at 8.2 eV and 4.4 at 9.5 eV.", "Spin–orbit coupling, which is left out, narrows the least direct gap by 0.17 eV, and may move the onsets by as much."]}, "run_times": {"this_property": ["HSE06 single point with band energies (24 atoms, 8 k-points, bands at 4 k-points): 27 s on 32 vCPUs (AMD EPYC).", "r²SCAN+rVV10 single point with independent-particle optics, 2 runs (24 atoms, 24 k-points): 24 s (1 k-point for the optics, 57 empty bands) and 5.4 min (141 empty bands) on 16 vCPUs (AMD EPYC).", "Together these used 1.8 vCPU-hours."]}}